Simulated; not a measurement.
{"formula": "CaZnOS", "space_group": "P6_3mc", "property": "point defect", "of": {"defect": "O on S's site"}, "method": {"name": "r²SCAN supercell at one k-point, searched from several starting structures in PBEsol, relaxed in VASP, given its energies by single points in our DFT code, corrected for its size, and set against HSE06's band edges", "program": "VASP 6.6.1 for the supercells' structures, with our DFT code for their energies, our DFT code for the band edges and the permittivity, and pydefect 0.10.1 for the correction", "known_error": "This sort of defect wasn't checked systematically, but donors' levels deeper than 0.1 eV were 0.4 eV from measured ones on average, and anion vacancies' 0.6 eV; formation energies were 0.5 eV off for Schottky and Frenkel pairs, nearly all in halides, and a like calculation of neutral oxygen vacancies was 0.8 eV off. All those tests but the oxygen vacancies' had VASP's energies for the supercells, and not our DFT code's. The cells weren't relaxed again in our DFT code, which would usually change the energies only slightly. A capture's relaxation and emission peak are more sensitive to that."}, "notes": ["An electron that might trap itself beside it wasn't sought. Only the nearest neighbours are listed, so longer bonds may be left out. HSE06 often makes so wide a gap too narrow, by a few tenths of an eV or, in the widest, by over 2 eV, so levels may lie further from one edge or both than is given, and one just inside the true gap may be missed. The edges' error also passes into the formation energies of charged states, and of those with a shallow or localised carrier.", "The remaining notes are on the crystal's structure and ground state.", "The gap in r²SCAN is typically 20 to 30% too narrow, by our tests."], "caution": "Some of these results are doubtful; see the notes after them.", "structure": {"cell": {"a": 3.75, "c": 11.333}, "sites": [["Ca", "2b", "1/3", "2/3", 0], ["Zn", "2a", 0, 0, 0.229], ["O", "2a", 0, 0, 0.0616], ["S", "2b", "1/3", "2/3", 0.3107]], "relaxed_in": "r²SCAN", "starting_structure": "a calculated one from the Materials Project"}, "values": {"host_band_gap_eV": 4.04, "stable_charges": [0, -2], "transition_levels": [{"charges": "0/-2", "above_valence_band_eV": 3.63, "below_conduction_band_eV": 0.41}], "formation_energy_with_fermi_level_at_valence_band_top_eV": {"0": 0.72, "-1": 4.72, "-2": 7.99}, "formation_energy_with_fermi_level_in_mid_gap_eV": 0.72, "growth_for_these_energies": {"favours_the_defect": "most", "chemical_potentials_from_elements_at_0_K_eV": {"O": -2.31, "S": -1.0}, "in_equilibrium_with": ["the phases into which the crystal would decompose, in its place", "solid ZnS from the Materials Project", "solid ZnO from the Materials Project"]}, "opposite_growth": {"chemical_potentials_from_elements_at_0_K_eV": {"O": -2.36, "S": -0.84}, "in_equilibrium_with": ["the phases into which the crystal would decompose, in its place", "solid CaO from the Materials Project", "solid CaS from the Materials Project"], "adds_to_formation_energy_eV": 0.21}, "capture_of_a_carrier": {"charge_before": -2, "captures": "hole", "zero_phonon_line_eV": 3.27, "relaxation_energy_eV": 1.15, "mean_phonon_energy_meV": 37, "huang_rhys_factor": 31.3, "classical_barrier_to_nonradiative_capture_eV": 0.98, "emission_peak_if_radiative_eV": 2.12, "emission_width_at_300_K_eV": 0.62}}, "ground_state": {"method": "r²SCAN", "program": "our DFT code", "energy_above_hull_meV_per_atom": 5, "magnetic_order": "none"}, "notes_on_the_results": {"notes": ["Charges from +2 to −2 were calculated, in a supercell of 56 atoms whose images lie 9.9 Å apart. There, at one mean-value k-point, away from Γ, VASP relaxed 18 defect structures with PBEsol, and then, with r²SCAN, the best at each charge that the defect held. A relaxation stops, often at its first step in the second functional, once it is predicted to gain under 4 meV more in the first or 8 meV in the second, and that gain is counted. One that runs out of steps may have up to 50 meV left. The size correction (after Kumagai and Oba) uses a static permittivity of 10.3.", "Aligned by the mean electrostatic potential, HSE06's valence-band top lies 0.49 eV below r²SCAN's, and its conduction-band bottom 0.15 eV above r²SCAN's, whose gap is 3.40 eV with the supercell's settings. Unless it is said below, a deep level stays put while those edges move, so its depth changes by that edge's shift.", "The formation energies and levels are from single points in our DFT code with r²SCAN, at the same k-point, on the structures that VASP relaxed: the perfect cell's and the defect's at charges of +2, 0, −1 and −2. The elements' energies are our DFT code's too, as the chemical potentials are. The structures, the spins, the orbitals that decide which states count and the relaxation that follows a capture are VASP's. So are r²SCAN's own gap and band edges above.", "The level (0/−2) takes more than one electron at once (negative U), and there the charge −1 lies 0.36 eV higher.", "At a charge of 0, it has 3 Zn at 2.02 Å and 3 Ca at 3.15 Å, where S had 3 Zn at 2.35 Å and 3 Ca at 3.05 Å. At a charge of −2, it has 1 Zn at 1.93 Å and 3 Ca at 2.28 to 2.62 Å, where S had 3 Zn at 2.35 Å and 3 Ca at 3.05 Å (of which 2 Zn are now 2.77 Å away), and lies 1.0 Å off the site.", "These energies put the crystal 5 meV per atom above its competing phases of other formulas, which is within the functional's error, so it is taken as level with them, which narrows the chemical potentials' range or fixes them.", "At a charge of −2 the defect can capture a hole from the valence-band top, which frees 3.27 eV. The atoms then move, by 7.2 amu^½ Å in mass-weighted distance, and give 1.15 eV to phonons, so the emission peaks at 2.12 eV. Of that relaxation, 0.23 eV is the correction for the cell's size, mostly for the ions' polarisation beyond it. The motion and its forces are only those within the cell. By the forces that set off that motion, the phonons' mean energy is 37 meV, and so the Huang–Rhys factor is 31. That makes the band 0.48 eV wide at half its height in the cold, and 0.62 eV at 300 K. The two states' parabolas cross 0.98 eV up, which is the classical barrier to capture without light. Any error in HSE06's gap passes into these energies. This capture is at the level (−1/−2), 3.27 eV above the valence-band top and 0.77 eV below the conduction-band bottom. That isn't among the levels above, since the state at a charge of −1 misses being stable by 0.36 eV where it comes nearest. In that state, with one unpaired electron and 49% of the atoms' spin on one O and three Zn, it has 3 Zn at 2.08 Å and 3 Ca at 2.79 to 2.83 Å, where S had 3 Zn at 2.35 Å and 3 Ca at 3.05 Å. Stiff modes rule the phonons' mean energy, so the Huang–Rhys factor is a lower bound. In our tests in GaN, this method's emission peaks were 0.15 to 0.9 eV too low.", "With the Fermi level at the valence-band top, the formation energy is 2.06 eV at a charge of +2. By these runs that charge is never stable, and in a larger cell the defect may not keep it.", "O₂ is taken as no richer than at 1000 K and 1 bar, and all else is at 0 K. With the Fermi level less than 0.05 eV below the conduction-band bottom its energy is below zero, so it would form until it had pushed the Fermi level back."]}, "run_times": {"this_property": ["Our DFT code, r²SCAN single point (8 atoms, 72 k-points): 8 s on 4 vCPUs (Intel Xeon Platinum 8223CL).", "Our DFT code, HSE06 single point (8 atoms, 50 k-points): 16 s on 16 vCPUs (Intel Xeon).", "Our DFT code, r²SCAN single point with band energies (8 atoms, 192 k-points, bands at 4 k-points): 11 s on 4 vCPUs (Intel Xeon).", "Our DFT code, r²SCAN DFPT Γ-point phonons, permittivity and Born charges with their ground state (8 atoms, 72 k-points, further k-points of its own for the field's response): 42 s on 4 vCPUs (AMD EPYC).", "pydefect, finite-size charge corrections, 18 runs: 2 to 3 s each on 4 vCPUs, summing to 45 s.", "Our DFT code, r²SCAN single point, 5 runs (56 atoms, 1 k-point): from 12 s to 34 s (spin-polarised, charged cell) on 4 vCPUs (Intel Xeon), summing to 93 s.", "Its runs, timed or not, include those on the perfect crystal, and any on an element, but not those behind its hull of competing phases."]}}